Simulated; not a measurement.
{"formula": "Sr2Zn3Ga5", "space_group": "P-4m2", "property": "plasma frequency and Fermi velocity", "method": {"name": "r²SCAN", "program": "The DFT code and BoltzTraP2 26.3.1", "known_error": "In our tests on 28 metals, its plasma frequencies missed the measured ones by 13% in the median and were mostly too high, most of all in the magnets Fe and FeSn, at 1.7 and 2.6 times the measured."}, "notes": ["BoltzTraP2 interpolated the bands from 1650 irreducible k-points. The sums over the Fermi surface are at 300 K, without spin–orbit coupling. The plasma frequency is Drude's, unscreened. All electrons are taken to have one mean free path λ, which isn't calculated. Correlations that make electrons heavier are left out."], "values": {"plasma_frequency_eV": 5.54, "rms_fermi_velocity_1e5_m_per_s": 8.89, "resistivity_times_mean_free_path_1e-16_ohm_m2": 14.8, "lowest_plasma_frequency_eV": 4.03, "highest_plasma_frequency_eV": 6.16, "resistivity_times_mean_free_path_along_best_axis_1e-16_ohm_m2": 12.0, "resistivity_times_mean_free_path_along_worst_axis_1e-16_ohm_m2": 28.2}, "structure": {"cell": {"a": 4.335, "c": 10.842}, "sites": [["Sr", "2g", 0, 0.5, 0.2487], ["Zn", "1a", 0, 0, 0], ["Zn", "2g", 0, 0.5, 0.8716], ["Ga", "1b", 0.5, 0.5, 0], ["Ga", "1c", 0.5, 0.5, 0.5], ["Ga", "1d", 0, 0, 0.5], ["Ga", "2g", 0, 0.5, 0.6383]], "relaxed_in": "r²SCAN", "starting_structure": "a calculated one from the Alexandria database"}, "ground_state": {"method": "r²SCAN", "program": "dft", "energy_above_hull_meV_per_atom": 25, "magnetic_order": "none"}, "notes_on_the_results": {"notes": ["The plasma frequency is 6.16 eV in the ab plane and 4.03 along c, with a root mean square of 5.54. On their own k-mesh, these sums have 0.30 states per eV and atom at the Fermi level.", "The resistivity times λ is 12.0 × 10⁻¹⁶ Ω m² in the ab plane and 28.2 along c, with a harmonic mean of 14.8.", "The remaining notes are on the crystal's structure and ground state.", "Another structure of this formula, one from Alexandria in space group Ibam, lies 20 meV per atom below the crystal."]}, "run_times": {"this_property": ["r²SCAN single point with band energies (10 atoms, 256 k-points, bands at 50 k-points): 25 s on 4 vCPUs (AMD EPYC).", "r²SCAN single point with band energies, 8 runs (10 atoms, 256 k-points): from 13 s (bands at 105 k-points) to 49 s (bands at 1,650 k-points) on 16 vCPUs (AMD EPYC), summing to 3.9 min.", "BoltzTraP2, band interpolation and Boltzmann transport, 5 runs (10 atoms, 5 bands): from 5 s (50 irreducible k-points) to 23 s (1,650 irreducible k-points) on 4 vCPUs (AMD EPYC), summing to 54 s.", "Together these used 67 vCPU-minutes."]}}